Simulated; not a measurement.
{"title": "A matched pair for the selective deposition of Ru: Ru(dmbd)(CO)₃, with no inhibitor, on oxidised Mo and on SiOCH", "precursor": "Ru(dmbd)(CO)₃ [tricarbonyl(2,3-dimethylbutadiene)ruthenium]", "co-reactant": "H₂ [hydrogen]", "series": ["Selective deposition: Ru(dmbd)(CO)₃ [tricarbonyl(2,3-dimethylbutadiene)ruthenium], with no inhibitor, on two surfaces. The first is each member in turn, and the second is methylated amorphous SiO₂ (a model of SiOCH), with 2.8 Si–CH₃ and 1.4 OH per nm²"], "method": "Plane-wave PAW DFT, on periodic slabs. Learned potentials quenched any glass and proposed the poses and paths, and r²SCAN+rVV10 refined the lowest, so it gives the structures, bond lengths and charges. The other functionals' energies are single points on those structures, with hybrids only where the slab has a gap. A lower pose or path may exist, and only a few sorts of first reaction were searched.", "known_errors": "Such calculations failed our test of whether they predict a measured selectivity. A kinetic rule, which we fixed beforehand, turned their energies into a call of growth on one surface, on the other, or with no selectivity. It was right for 22 of 50 published cases (44%), where always saying “no selectivity” is right for 25. Of the 25 selective cases it got 6 and had 3 backwards, and it called 9 of the other 25 selective. Where all the functionals agreed it was right for 19 of 38. On 24 further cases it got 11, as does that same guess. This tests the slabs, the energies and that rule together, and says nothing of any one energy's accuracy. The simpler comparisons of rates that are given here weren't tested themselves, and neither they nor the methods' agreement should be read as a forecast of whether or where a film grows. Each surface is one small, ideal patch, which is taken to stay as it is. A rate is that of the most reactive site that was found, however scarce, so a face with few such sites can seem as reactive as one with many. Steps, grain boundaries, dirt, later reactions, the precursor's decomposition in the gas and the growth of nuclei are left out, so a ratio of first steps' rates isn't a film's selectivity. This method's transition states missed our check against measurements: r²SCAN+rVV10 put 18 of 19, mostly of small molecules on silicon and metals, lower against the gas than experiments do, and was off by 0.38 eV on average (76% of their mean size, or 3.7 decades in a rate at 250 °C), and rev-vdW-DF2 by 0.30 eV (59%). A second check judged r²SCAN+rVV10's mean errors by pass marks that we fixed beforehand. Its measurements are mostly of small molecules, and its desorptions mostly of weakly bound ones, near 200 K. The 55 free-energy barriers to desorption from metals were 22% off, mostly too high, which passes, but is no better than guessing one value for all (rev-vdW-DF2 was 30% off, mostly too low, and misses). Without Au and Ag r²SCAN+rVV10's error is 32%, which would miss. The 31 on bare oxides and graphite were 18% off, which passes (rev-vdW-DF2 was 29% off, and misses). The 20 prefactors of desorption were 1.5 decades off, mostly too high, which only just passes, but is no better than guessing one value for all. The 16 free-energy barriers to a first reaction on metals were 26% off, mostly too low, which misses (rev-vdW-DF2 was 26% off, mostly too low, and misses). The 14 free-energy barriers to a layer's decomposition on metals were 51% off, mostly too high, which misses, and is no better than guessing one value for all (rev-vdW-DF2 was 50% off, and misses). The worst was four times too high, in a perfect layer that left its fragments no free site, and 3 more layers gave no value. The 10 chances that a precursor reacts at a collision were 4.2 decades off, too high in 8, which misses, and is no better than guessing one value for all (rev-vdW-DF2 was 4.0 decades off, too high in 8, and misses). About half of those references are our estimates from the dose that saturates a face, whereas the calculation is for its best site. The 12 chances that H₂ or CH₄ reacts at a collision with a metal were 1.6 decades off, too high in 12, which passes (rev-vdW-DF2 was 1.0 decades off, too high in 10, and passes). The 43 full layers' densities were 27% off, which misses. On metals the outcome was right for 42 of 43 molecules that react on heating, and 18 of 27 that leave whole, which misses. Another 5 of its slowest cases hadn't ended. No rate was checked for a precursor of Mo, Ru or Hf, on a native oxide, or for any precursor on a layer. The SiOCH slab may not be in its lowest form. ", "definitions": "Energies are electronic ones, in eV, with no zero-point term. A binding energy, a top and a reaction energy count from the surface and the molecule apart, and are negative where they lie lower. A reaction's top is its highest saddle, or what stands in for one, and its products may lie higher still. Its barrier is that top above the whole molecule's bound state, as it's given. No barrier was searched between that state and the gas or a path's start, so the desorption barrier is taken as the binding's size. A reaction's values are those of the site where its path was followed, and its product may lie lower at another. A table of the fastest reaction's rates takes each method's own fastest at each temperature. A star marks what is bound to the surface, and ·H a molecule or ligand that has taken up a hydrogen.", "rates": {"about": "Rates are by transition-state theory, from each named method's energies on r²SCAN+rVV10's structures, with a value for each temperature. The spread is the range of the methods' logarithms. rev-vdW-DF2 and optB88-vdW are close kin, so their agreement shows little. Gases are ideal, with their translation, rigid rotation, symmetry number and spin. Calculated vibrations are r²SCAN+rVV10's harmonic ones, of the whole molecule and of the surface's light atoms that it engages. A small imaginary one counts as real, and any under 50 cm⁻¹ is raised to that. Estimated vibrations come from a rule of ours, which turns a gas's rigid motions into soft vibrations and is fitted to calculated ones, so their prefactors are only typical ones. On 919 calculated states, most of them outside that fit, it misses the free energy's thermal part by 12% on average (about 13-fold in a rate at 280 °C), and by far more with bulky ligands, so it's shifted to match a like calculated state where there is one. Where H₂ meets a precursor's fragment, the estimate for a top or an added product is instead the median of the like calculated ones, which misses those by 7% on average. Every site is taken to cover 0.2 nm², to match the calculated one, to ignore its neighbours and to trap each molecule that strikes it while it's empty. Desorption follows from that by detailed balance. “At once” marks a constant over kT/h, about 10¹³ s⁻¹, where this theory fails and no spread is given. A reaction's rate is how fast an unreacted site is converted for good, if that were its only reaction. A product can fall back until its by-product leaves, or until a further step uses it up, which is assumed to take a second. Only the time that a site spends unreacted is counted, so a rate can exceed that step's. The rate includes the wait for a molecule, so it can't exceed the collisions, and methods that all reach that limit may still differ on the barrier. Tunnelling, other conformers and a weakly bound molecule's free gliding are left out, so the spread isn't the whole error. These are single steps on an ideal face, and not rates of growth.", "celsius": [150, 250, 350], "pressures_Pa": {"precursor": 10, "co-reactant": 100}}, "surfaces": {"oxidised Mo": {"is": "amorphous MoO₃ with 4.1 OH per nm² (a model of molybdenum's native oxide)", "note": "This is one patch of 1.5 nm² of one glass, whose sites differ from each other and from other patches'. It has a hollow about 5 Å deep. All of its Mo is Mo(VI), where a real native oxide has lower oxides and the metal beneath it, which can take or give electrons.", "slab's_band_edges_from_the_vacuum_eV": {"r²SCAN+rVV10": {"highest_filled": -8.36, "lowest_empty": -6.07}, "HSE06-D3(BJ)": {"highest_filled": -9.15, "lowest_empty": -5.84}}}, "SiOCH": {"is": "methylated amorphous SiO₂ (a model of SiOCH), with 2.8 Si–CH₃ and 1.4 OH per nm²", "note": "This is one patch of 1.5 nm² of one glass, whose sites differ from each other and from other patches'. It has strained small rings, and hollows about 5 Å deep. Its methyls are all on top, where a real low-k film also has them inside, and often pores.", "slab's_band_edges_from_the_vacuum_eV": {"r²SCAN+rVV10": {"highest_filled": -7.73, "lowest_empty": -1.43}, "HSE06-D3(BJ)": {"highest_filled": -8.57, "lowest_empty": -1.24}}}}, "precursor_on_the_clean_surfaces": {"oxidised Mo": {"cell": "1.46 nm², 105 atoms before the gas, 1×1 k-points and 540 eV", "doubts": ["Some of these results are doubtful; see the notes after them."], "whole_molecule": {"held_by": "1 bond between its Ru and the face's O", "shortest_distances_Å": {"its Ru to the face's O": 2.1}, "its_most_stretched_bond": "Ru–C, by 9%", "bader_charge_of_the_bound_molecule_e": 1.55, "binding_energy_eV": {"r²SCAN+rVV10": -1.2, "rev-vdW-DF2": -0.76, "optB88-vdW": -1.25, "HSE06-D3(BJ)": -1.12, "spread": "0.49 eV (41%)"}, "vibrations": "calculated", "desorption": {"log10_prefactor_per_second_at_250_C": 18.6, "log10_rate_constant_per_second": {"r²SCAN+rVV10": [6.0, 8.4, 10.0], "rev-vdW-DF2": [11.2, 12.6, "at once"], "optB88-vdW": [5.4, 7.9, 9.6], "HSE06-D3(BJ)": [6.9, 9.2, 10.7], "spread": [5.8, 4.7, null]}}}, "fastest_reaction_by_r²SCAN+rVV10_at_250_C": {"equation": "Ru(dmbd)(CO)₃ → Ru(dmbd)(CO)₂* + CO", "doubts": ["Its top is the highest structure on the lowest way through all that DFT's search calculated, and may be no true saddle.", "Some of these results are doubtful; see the notes after them."], "sort": "loss of its CO to the gas", "lengths_at_its_top_Å": {"Ru–C, parting": 2.35, "Ru–O, forming": 2.07}, "barrier_eV": {"r²SCAN+rVV10": 1.22, "rev-vdW-DF2": 1.04, "optB88-vdW": 1.09, "HSE06-D3(BJ)": 1.4, "spread": "0.36 eV (30%)"}, "reaction_energy_with_the_by_product_in_the_gas_eV": {"r²SCAN+rVV10": 0.12, "rev-vdW-DF2": 0.21, "optB88-vdW": -0.16, "HSE06-D3(BJ)": 0.17, "spread": "0.37 eV (308%)"}, "desorption_barrier_of_the_by_product_eV": {"r²SCAN+rVV10": 0.21, "rev-vdW-DF2": 0.18, "optB88-vdW": 0.25, "HSE06-D3(BJ)": 0.06, "spread": "0.19 eV (90%)"}, "vibrations": "calculated", "log10_prefactor_per_second_at_250_C": 13.4, "notes_on_the_results": {"doubts": ["An approximate top stands in for its transition state, so its rate is rough.", "The total spin changes on its way, and that crossing wasn't calculated."]}}, "log10_rate_of_the_fastest_reaction_per_site_per_second": {"r²SCAN+rVV10": [-1.9, -2.3, -2.1], "rev-vdW-DF2": [-4.9, -4.8, -4.2], "optB88-vdW": [-0.4, -0.6, -0.7], "HSE06-D3(BJ)": [-2.0, -4.5, -4.2], "spread": [4.5, 4.2, 3.5]}, "other_reactions": [{"equation": "O–H* + Ru(dmbd)(CO)₃ → O–Ru(CO)₃(dmbd·H)*", "doubts": ["Some of these results are doubtful; see the notes after them."], "r²SCAN+rVV10": {"reaction_energy_eV": -1.22}, "notes_on_the_results": {"doubts": ["At 250 °C its product mostly falls back.", "Its reaction energy is that of a lower form of the product, to which no way was calculated."]}}, {"equation": "Ru(dmbd)(CO)₃ → C₉H₉O₃Ru* + H*, by C–H scission", "doubts": ["Some of these results are doubtful; see the notes after them."], "r²SCAN+rVV10": {"reaction_energy_eV": -0.72}, "notes_on_the_results": {"doubts": ["Its top is a constrained structure, and no saddle.", "At 250 °C its product mostly falls back."]}}], "notes_on_the_results": {"doubts": ["D3's coefficients for Mo switch near these structures, by a step of about 0.18 eV for each such atom, so HSE06-D3(BJ)'s values are less sure."]}}, "SiOCH": {"cell": "1.45 nm², 109 atoms before the gas, 1×1 k-points and 540 eV", "whole_molecule": {"held_by": "1 hydrogen bond between its O and the face's H", "shortest_distances_Å": {"its O to the face's H": 2.14}, "bader_charge_of_the_bound_molecule_e": 0.0, "binding_energy_eV": {"r²SCAN+rVV10": -0.69, "rev-vdW-DF2": -0.59, "optB88-vdW": -0.89, "HSE06-D3(BJ)": -0.77, "ωB97M-V": -0.72, "spread": "0.30 eV (43%)"}, "vibrations": "calculated", "desorption": {"log10_rate_constant_per_second": {"r²SCAN+rVV10": [11.8, "at once", "at once"], "rev-vdW-DF2": [12.9, "at once", "at once"], "optB88-vdW": [9.3, 11.1, 12.3], "HSE06-D3(BJ)": [10.8, 12.3, "at once"], "ωB97M-V": [11.3, 12.7, "at once"], "spread": [3.6, null, null]}}}, "fastest_reaction_by_r²SCAN+rVV10_at_250_C": {"equation": "O–H* + Ru(dmbd)(CO)₃ → O–Ru(CO)₃(dmbd·H)*", "doubts": ["Some of these results are doubtful; see the notes after them."], "sort": "addition of the face's O–H to its dmbd ligand and its Ru", "lengths_at_its_top_Å": {"O–H, parting": 1.56, "H–C, forming": 1.22, "Ru–O, forming": 2.97}, "bader_charge_of_the_gas's_atoms_at_its_end_e": 0.7, "barrier_eV": {"r²SCAN+rVV10": 1.22, "rev-vdW-DF2": 1.19, "optB88-vdW": 1.19, "HSE06-D3(BJ)": 1.28, "ωB97M-V": 1.23, "spread": "0.09 eV (7%)"}, "reaction_energy_eV": {"r²SCAN+rVV10": -0.7, "rev-vdW-DF2": -0.55, "optB88-vdW": -0.91, "HSE06-D3(BJ)": -0.66, "ωB97M-V": -0.73, "spread": "0.36 eV (51%)"}, "vibrations": "calculated", "log10_prefactor_per_second_at_250_C": 12.1, "notes_on_the_results": {"doubts": ["By r²SCAN+rVV10 at 250 °C its product mostly falls back, so its rate rests on the assumed further step, and would be higher if that is quicker.", "A path with a saddle 0.34 eV lower was passed over, for its poorer product or its other stages."]}}, "log10_rate_of_the_fastest_reaction_per_site_per_second": {"r²SCAN+rVV10": [-9.1, -9.5, -9.6], "rev-vdW-DF2": [-10.1, -10.9, -9.9], "optB88-vdW": [-6.3, -7.4, -7.6], "HSE06-D3(BJ)": [-9.0, -9.9, -9.7], "ωB97M-V": [-8.7, -9.1, -9.5], "spread": [3.8, 3.5, 2.3]}, "other_reactions": [{"equation": "Ru(dmbd)(CO)₃ → Ru(dmbd)(CO)₂* + CO", "r²SCAN+rVV10": {"reaction_energy_with_the_by_product_in_the_gas_eV": 1.06}}]}}, "co_reactant_on_the_clean_surface": {"oxidised Mo": {"cell": "1.46 nm², 105 atoms before the gas, 1×1 k-points and 540 eV", "doubts": ["Some of these results are doubtful; see the notes after them."], "whole_molecule": {"held_by": "no bond or hydrogen bond, going by distances", "shortest_distances_Å": {"its H to the face's H": 2.06}, "bader_charge_of_the_bound_molecule_e": 0.01, "binding_energy_eV": {"r²SCAN+rVV10": -0.12, "rev-vdW-DF2": -0.12, "optB88-vdW": -0.14, "HSE06-D3(BJ)": -0.16, "ωB97M-V": -0.12, "spread": "0.04 eV (33%)"}, "vibrations": "calculated", "desorption": {"log10_rate_constant_per_second": {"r²SCAN+rVV10": ["at once", "at once", "at once"], "rev-vdW-DF2": ["at once", "at once", "at once"], "optB88-vdW": [12.8, 12.9, 13.0], "HSE06-D3(BJ)": [12.6, 12.7, 12.8], "ωB97M-V": ["at once", "at once", 13.1]}}}, "fastest_reaction_by_r²SCAN+rVV10_at_250_C": {"equation": "OH* + H₂ → H* + H₂O", "doubts": ["Its top is the highest structure on the lowest way through all that DFT's search calculated, and may be no true saddle.", "Some of these results are doubtful; see the notes after them."], "sort": "condensation of its H–H with the face's O–H group", "lengths_at_its_top_Å": {"H–H, parting": 1.04, "H–O, forming": 1.22, "Mo–H, forming": 2.0}, "barrier_eV": {"r²SCAN+rVV10": 1.15, "rev-vdW-DF2": 1.14, "optB88-vdW": 1.17, "HSE06-D3(BJ)": 1.1, "ωB97M-V": 1.41, "spread": "0.31 eV (27%)"}, "top_eV": {"r²SCAN+rVV10": 1.03, "rev-vdW-DF2": 1.02, "optB88-vdW": 1.03, "HSE06-D3(BJ)": 0.94, "ωB97M-V": 1.29, "spread": "0.35 eV (34%)"}, "reaction_energy_with_the_by_product_in_the_gas_eV": {"r²SCAN+rVV10": 1.98, "rev-vdW-DF2": 1.87, "optB88-vdW": 1.92, "HSE06-D3(BJ)": 1.58, "ωB97M-V": 1.69, "spread": "0.40 eV (20%)"}, "desorption_barrier_of_the_by_product_eV": {"r²SCAN+rVV10": 1.81, "rev-vdW-DF2": 1.64, "optB88-vdW": 1.67, "HSE06-D3(BJ)": 1.67, "ωB97M-V": 1.6, "spread": "0.21 eV (12%)"}, "vibrations": "calculated", "log10_prefactor_per_second_at_250_C": 10.7, "notes_on_the_results": {"doubts": ["An approximate top stands in for its transition state, so its rate is rough."]}}, "log10_rate_of_the_fastest_reaction_per_site_per_second": {"rev-vdW-DF2": [-14.7, -11.6, -8.6], "optB88-vdW": [-15.0, -12.1, -9.0], "HSE06-D3(BJ)": [-11.1, -8.8, -6.3], "ωB97M-V": [-13.1, -10.0, -7.5]}, "other_reactions": [{"equation": "H₂ → H* + H*", "doubts": ["Some of these results are doubtful; see the notes after them."], "r²SCAN+rVV10": {"top_eV": 1.52, "reaction_energy_eV": 1.02}, "notes_on_the_results": {"doubts": ["At 250 °C its product mostly falls back.", "Its reaction energy is that of a lower form of the product, to which no way was calculated."]}}], "notes_on_the_results": {"doubts": ["D3's coefficients for Mo switch near these structures, by a step of about 0.18 eV for each such atom, so HSE06-D3(BJ)'s values are less sure."]}}}, "co_reactant_on_what_the_precursor_leaves_at_250_C": {"SiOCH": {"the_fragment": "It's the product of O–H* + Ru(dmbd)(CO)₃ → O–Ru(CO)₃(dmbd·H)*. The fragment is taken as given. By r²SCAN+rVV10 at 250 °C and 10 Pa it forms at 10^-7.8 s⁻¹ for each site, and falls back at 10^1.6 s⁻¹. ·H₂ marks a ligand that has taken up two hydrogens. An atom that is called the face's may be the fragment's.", "cell": "1.45 nm², 132 atoms before the gas, 1×1 k-points and 540 eV", "whole_molecule": {"held_by": "no bond or hydrogen bond, going by distances", "shortest_distances_Å": {"its H to the face's O": 2.68}, "bader_charge_of_the_bound_molecule_e": 0.0, "binding_energy_eV": {"r²SCAN+rVV10": -0.07, "rev-vdW-DF2": -0.08, "optB88-vdW": -0.1, "HSE06-D3(BJ)": -0.08, "ωB97M-V": -0.08, "spread": "0.03 eV"}, "vibrations": "calculated", "desorption": {"log10_prefactor_per_second_at_250_C": 12.6, "log10_rate_constant_per_second": {"r²SCAN+rVV10": [12.8, 12.8, 12.7], "rev-vdW-DF2": [12.7, 12.7, 12.7], "optB88-vdW": [12.4], "HSE06-D3(BJ)": [12.7, 12.7, 12.6], "ωB97M-V": [12.7, 12.7, 12.7]}}}, "fastest_reaction_by_r²SCAN+rVV10_at_250_C": {"equation": "Ru(CO)₃(dmbd·H)* + H₂ → RuH(CO)₃* + dmbd·H₂", "doubts": ["Some of these results are doubtful; see the notes after them."], "sort": "transfer of its hydrogen to the fragment's dmbd·H", "lengths_at_its_top_Å": {"H–H, parting": 1.06, "H–C, forming": 1.55, "Ru–H, forming": 1.7}, "barrier_eV": {"r²SCAN+rVV10": 1.05, "rev-vdW-DF2": 1.06, "optB88-vdW": 1.09, "HSE06-D3(BJ)": 0.91, "ωB97M-V": 1.07, "spread": "0.18 eV (17%)"}, "top_eV": {"r²SCAN+rVV10": 0.98, "rev-vdW-DF2": 0.98, "optB88-vdW": 0.98, "HSE06-D3(BJ)": 0.82, "ωB97M-V": 0.99, "spread": "0.17 eV (17%)"}, "the_same_with_the_product_settled_to_a_lower_form_which_the_rates_do_not_use_eV": {"r²SCAN+rVV10": 0.75, "rev-vdW-DF2": 0.75, "optB88-vdW": 0.87, "HSE06-D3(BJ)": 0.5, "ωB97M-V": 0.71, "spread": "0.37 eV (49%)"}, "desorption_barrier_of_the_by_product_eV": {"r²SCAN+rVV10": 0.79, "rev-vdW-DF2": 0.71, "optB88-vdW": 0.96, "HSE06-D3(BJ)": 0.74, "ωB97M-V": 0.87, "spread": "0.25 eV (32%)"}, "vibrations": "calculated", "log10_prefactor_per_second_at_250_C": 11.5, "notes_on_the_results": {"doubts": ["A stretch of its way has no located saddle, and a higher one may lie there."]}}, "other_reactions": [{"equation": "Ru(CO)₃(dmbd·H)* + H₂ → RuH(CO)₃(dmbd·H)* + H*, with that H on an atom that held the fragment", "r²SCAN+rVV10": {"top_eV": 1.14, "reaction_energy_eV": 0.38}, "notes_on_the_results": {"doubts": ["At 250 °C its product mostly falls back."]}}, {"equation": "Ru(CO)₃(dmbd·H)* + H₂ → Ru(CO)₂(dmbd·H)(H₂)* + CO", "doubts": ["Some of these results are doubtful; see the notes after them."], "r²SCAN+rVV10": {"top_eV": 1.34}, "notes_on_the_results": {"doubts": ["Its saddle is very loose, or another motion's."]}}]}}, "comparison": {"about": "These are calculated steps on ideal slabs, and no forecast of whether or where a film grows, even where the methods agree. A rule that we built on such steps called 22 of 50 published cases of selective deposition rightly (44%), where always saying “no selectivity” gets 25. What follows comes from the same states as the rates above. The precursor's uptake is how often an empty site gains it for at least a second. Where the bound molecule stays that long, every collision is assumed to count, less any that a calculated saddle before that state turns back. Otherwise it's the collisions times the chance of its likeliest reaction that leaves its central atom there. It has a range where a product can fall back or carry that atom off, or where the whole molecule, if it ignored its neighbours, would fill most sites but leaves within a second, as the further step that uses that state up takes a second or no time. Where r²SCAN+rVV10 has a by-product leave within that second, its calculated exit is the further step, and gives no range.", "log10_of_the_precursor's_uptake_on_oxidised Mo_over_that_on_SiOCH": {"r²SCAN+rVV10": ["7.2 to 10.5", "5.5 to 10.3", "4.9 to 10.2"], "rev-vdW-DF2": ["5.2 to 9.7", "3.7 to 10.3", "3.3 to 9.3"], "optB88-vdW": ["5.9 to 8.8", "5.0 to 9.2", "4.4 to 8.9"], "HSE06-D3(BJ)": ["7.0 to 11.3", "3.2 to 11.5", "2.7 to 10.9"], "spread": [2.5, 2.3, 2.2]}, "at_250_C": "By r²SCAN+rVV10, on oxidised Mo the precursor is taken up by reacting (Ru(dmbd)(CO)₃ → Ru(dmbd)(CO)₂* + CO), at very roughly 10^-2 s⁻¹, or at about 10^1 s⁻¹ if the product of another path (O–H* + Ru(dmbd)(CO)₃ → O–Ru(CO)₃(dmbd·H)*), which can fall back, is used up at once. On oxidised Mo the top is approximate, so the rate is rough. On SiOCH the precursor is taken up by reacting (O–H* + Ru(dmbd)(CO)₃ → O–Ru(CO)₃(dmbd·H)*), at about 10^-9 s⁻¹, or at about 10^-8 s⁻¹ if that product, which can fall back, is used up at once. On SiOCH that reaction may have an easier way than the one that is given, so the rate may be too low. Its calculated uptake is at least tenfold faster on oxidised Mo by all 4 methods."}}